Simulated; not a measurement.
{"formula": "Si2BP", "space_group": "I-42d", "property": "Raman spectrum", "method": {"name": "harmonic modes at Γ, from force constants, Born charges and Raman tensors by perturbation theory in r²SCAN, with Placzek's formula for a powder's areas at 532 nm and 300 K, off resonance", "program": "The DFT code, with our own scripts for the modes, their symmetries and their areas", "known_error": "In our tests on 40 insulators, half of 110 measured Raman lines were met within 1.4%, and nine in ten within 7%."}, "notes": ["Strongest means of largest area. Widths aren't calculated, and a narrow line may stand taller.", "Only a few kinds of bond are examined in naming a mode's motion, so it may also stretch others.", "Stability away from Γ wasn't calculated."], "caution": "Some of these results are doubtful; see the notes after them.", "structure": {"cell": {"a": 4.966, "c": 9.861}, "sites": [["Si", "8d", 0.2011, 0.25, 0.125], ["B", "4a", 0, 0, 0], ["P", "4b", 0, 0, 0.5]], "relaxed_in": "r²SCAN", "starting_structure": "a calculated one from the Alexandria database"}, "values": {"lines_allowed_by_symmetry": 13, "strongest_line_cm-1": null, "strongest_line_percent_of_area": null, "strongest_line_efficiency_1e-9_per_cm_per_sr": null, "total_efficiency_1e-9_per_cm_per_sr": null, "lines": [{"frequency_cm-1": 217, "symmetry": "E", "area_percent_of_strongest": null, "kinetic_energy_and_motion": "Si 59%, P 38%"}, {"frequency_cm-1": 290, "symmetry": "B1", "area_percent_of_strongest": null, "kinetic_energy_and_motion": "P 49%, Si 48%"}, {"frequency_cm-1": 294, "symmetry": "E", "area_percent_of_strongest": null, "kinetic_energy_and_motion": "Si 81%"}, {"frequency_cm-1": 312, "symmetry": "B2", "area_percent_of_strongest": null, "kinetic_energy_and_motion": "Si 62%, P 26%"}, {"frequency_cm-1": 399, "symmetry": "A1", "area_percent_of_strongest": null, "kinetic_energy_and_motion": "Si 100%"}, {"frequency_cm-1": 431, "symmetry": "E", "area_percent_of_strongest": null, "kinetic_energy_and_motion": "P 62%, Si 32%"}, {"frequency_cm-1": 449, "symmetry": "B1", "area_percent_of_strongest": null, "kinetic_energy_and_motion": "P 51%, Si 48%"}, {"frequency_cm-1": 463, "symmetry": "B2", "area_percent_of_strongest": null, "kinetic_energy_and_motion": "Si 57%, P 43%"}, {"frequency_cm-1": 471, "symmetry": "E", "area_percent_of_strongest": null, "kinetic_energy_and_motion": "P 60%, Si 36%"}, {"frequency_cm-1": 653, "symmetry": "E", "area_percent_of_strongest": null, "kinetic_energy_and_motion": "B 85%; stretches Si–B"}, {"frequency_cm-1": 712, "symmetry": "B1", "area_percent_of_strongest": null, "kinetic_energy_and_motion": "B 96%; stretches Si–B"}, {"frequency_cm-1": 733, "symmetry": "E", "area_percent_of_strongest": null, "kinetic_energy_and_motion": "B 79%, Si 21%; stretches Si–B"}, {"frequency_cm-1": 764, "symmetry": "B2", "area_percent_of_strongest": null, "kinetic_energy_and_motion": "B 76%, Si 24%; stretches Si–B"}], "optical_modes_by_where_symmetry_allows_them": {"Raman": "A1 + 3B1", "Raman and infrared": "3B2 + 6E", "neither Raman nor infrared": "2A2"}, "mean_electronic_permittivity": 10.32}, "ground_state": {"method": "r²SCAN", "program": "dft", "energy_above_hull_meV_per_atom": 38, "magnetic_order": "none"}, "notes_on_the_results": {"notes": ["In r²SCAN the least direct gap is only 0.55 eV, under our limit of 0.7 eV, below which a response of third order depends strongly on the gap, and may not be converged. So the lines' areas are unsettled, and nothing that rests on them counts as a value.", "By the unsettled areas, the line of largest area, at 733 cm⁻¹ and of symmetry E, has an efficiency of 449 × 10⁻⁹ per cm and steradian, and 19% of the area of all the transverse lines. Together, they have 2374 × 10⁻⁹ per cm and steradian.", "The line at 653 cm⁻¹ is 86% as strong as the strongest, so a small error could make them change places.", "With a least direct gap of only 0.55 eV in r²SCAN, the Raman strengths are rough, and in our test a gap of 1.2 eV gave ZnO the wrong strongest line. They grow fast as a gap narrows, so any error in the gap shows in them, and a laser of 2.33 eV that is near the real gap, or above it, gives other strengths, by resonance.", "Polar modes are given at their transverse frequencies, with only the Raman area that is scattered within about 15 cm⁻¹ of those. Their longitudinal and oblique waves scatter at other frequencies, up to 795 cm⁻¹, and are left out of the lines, the total and the shares.", "The remaining notes are on the crystal's structure and ground state.", "At its size, the gap in r²SCAN is typically 20 to 40% too narrow, by our tests, and can be under half the real one."]}, "run_times": {"this_property": ["r²SCAN DFPT Γ-point phonons, permittivity and Born charges with their ground state (8 atoms, 400 k-points, further k-points of its own for the field's response): 25 s on 16 vCPUs (AMD EPYC).", "r²SCAN DFPT Raman tensors and χ⁽²⁾ with their ground state (8 atoms, 5×5×5 k-mesh, 9×9×9 k-mesh for the density and further k-points of its own for the field's response): 88 s on 16 vCPUs (AMD EPYC).", "Together these used 30 vCPU-minutes."]}}